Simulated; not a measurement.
{"formula": "RhSbS4", "space_group": "C2/m", "property": "lattice thermal conductivity", "of": {"temperature_K": 300}, "method": {"name": "the phonons' Boltzmann equation with three-phonon, four-phonon and isotope scattering, and wave-like tunnelling between branches, on forces from r²SCAN+rVV10", "program": "The DFT code, phono3py 4.13 and FourPhonon 1.3, with our own scripts for the force constants", "known_error": "In our test of r²SCAN+rVV10 near 300 K on 14 crystals of layers or chains, and none of molecules, it was typically a factor of 1.4 from the measured value, and mostly too high."}, "notes": ["The conductivity is a mean over directions, for the perfect lattice as it is at 0 K, whether or not that survives to this temperature.", "The force constants were fitted to the forces in 244 randomly displaced supercells, with Born charges found by perturbation theory with r²SCAN.", "Across weak bonds the value is the least sure: in three layered crystals, other random supercells moved it by 11 to 24%, and the ratio of the best direction to the worst by up to 37%.", "The strongest bonds set the cubic forces' share, which says little of a loosely held atom.", "The carriers' medians are weighted by the heat that each mode carries, and that of the free path needn't be the product of the other two. These medians follow whichever modes still carry the heat, so more scattering can raise them.", "The carriers' speed along a direction is only its part that way, and the figures that name no direction are of the mean.", "Branches are counted from the lowest at each wavevector.", "The phonons' mesh has 2,090 wavevectors, and a listed mode's share of the heat is that of all its equivalent wavevectors together. The modes nearest Γ also stand for the longer waves that the mesh misses, so their shares, and those of the lowest frequencies, depend on the mesh.", "The grains' walls are taken to scatter every phonon. The values by axis within one grain include tunnelling.", "The crystal is taken as perfectly ordered, and any mixing of its elements on one kind of site, as in a solid solution, would usually lower the conductivity, and greatly if their masses differ widely.", "An element's sites are numbered in the order in which the structure lists them.", "Wavevectors q are in the reciprocal axes of the conventional cell.", "The values leave out spin–orbit coupling.", "The remaining notes are on the crystal's structure and ground state.", "The gap in r²SCAN+rVV10 is typically 20 to 30% too narrow, by our tests."], "structure": {"cell": {"a": 11.545, "b": 3.573, "c": 6.148, "beta": 100.78}, "sites": [["Rh", "2a", 0, 0, 0], ["Sb", "2d", 0, 0.5, 0.5], ["S", "4i", 0.1236, 0, 0.3546], ["S", "4i", 0.3873, 0, 0.1127]], "relaxed_in": "r²SCAN+rVV10", "starting_structure": "a calculated one from the Alexandria database"}, "values": {"conductivity_W_per_m_K": 27, "conductivity_by_axis_W_per_m_K": {"a": 3.7, "b": 41, "c": 36}, "principal_conductivities_W_per_m_K": [2.5, 36, 41], "isotopically_pure_conductivity_W_per_m_K": 27, "conductivity_in_100_nm_grains_W_per_m_K": 12, "conductivity_by_axis_within_one_100_nm_grain_W_per_m_K": {"a": 1.5, "b": 20, "c": 16}, "frequency_below_which_heat_is_carried_in_100_nm_grains_cm-1": {"50%": 94, "90%": 164}, "percent_of_heat_by_the_lowest_three_branches_in_100_nm_grains": 68, "lattice_thermal_diffusivity_mm2_per_s": 15, "isochoric_heat_capacity_MJ_per_m3_K": 1.77, "heat_carriers": {"median_free_path_nm": 110, "median_speed_km_per_s": 3.5, "median_lifetime_ps": 27, "percent_of_heat_capacity_that_carries_half_the_heat": 2.4}, "heat_carriers_along_the_best_direction": {"median_speed_km_per_s": 3.0, "median_lifetime_ps": 26, "percent_of_heat_capacity_that_carries_half_the_heat": 1.7}, "heat_carriers_along_the_worst_direction": {"median_speed_km_per_s": 1.5, "median_lifetime_ps": 87, "percent_of_heat_capacity_that_carries_half_the_heat": 0.13}, "frequency_below_which_heat_is_carried_cm-1": {"50%": 69, "90%": 143}, "percent_of_heat_by_frequency_cm-1": {"0 to 40": 23, "40 to 60": 17, "60 to 80": 15, "80 to 100": 13, "100 to 120": 14, "120 to 140": 7, "140 to 160": 5, "160 to 180": 3, "over 180": 3}, "percent_of_heat_by_branch": {"1": 12, "2": 27, "3": 40, "4": 9, "5": 8, "6": 3, "7 to 18": 1}, "modes_that_carry_the_most_heat": [{"branch": 3, "at": "q = (0, 1/19, 0)", "equivalent_wavevectors": 2, "frequency_cm-1": 29, "speed_km_per_s": 5.8, "lifetime_ps": 240, "percent_of_heat": 1.8}, {"branch": 3, "at": "q = (0, 0, 1/11)", "equivalent_wavevectors": 2, "frequency_cm-1": 31, "speed_km_per_s": 6.2, "lifetime_ps": 200, "percent_of_heat": 1.8}, {"branch": 3, "at": "q = (1/5, 1/19, 0)", "equivalent_wavevectors": 4, "frequency_cm-1": 31, "speed_km_per_s": 5.5, "lifetime_ps": 120, "percent_of_heat": 1.6}, {"branch": 3, "at": "q = (1/5, 0, −1/11)", "equivalent_wavevectors": 2, "frequency_cm-1": 32, "speed_km_per_s": 6.0, "lifetime_ps": 160, "percent_of_heat": 1.4}, {"branch": 3, "at": "q = (0, 1/19, 1/11)", "equivalent_wavevectors": 4, "frequency_cm-1": 42, "speed_km_per_s": 6.0, "lifetime_ps": 89, "percent_of_heat": 1.3}, {"branch": 3, "at": "q = (1/5, 1/19, −1/11)", "equivalent_wavevectors": 4, "frequency_cm-1": 42, "speed_km_per_s": 5.8, "lifetime_ps": 80, "percent_of_heat": 1.1}, {"branch": 2, "at": "q = (0, 1/19, 1/11)", "equivalent_wavevectors": 4, "frequency_cm-1": 26, "speed_km_per_s": 3.7, "lifetime_ps": 200, "percent_of_heat": 1.1}, {"branch": 2, "at": "q = (1/5, 1/19, −1/11)", "equivalent_wavevectors": 4, "frequency_cm-1": 28, "speed_km_per_s": 3.6, "lifetime_ps": 170, "percent_of_heat": 0.9}], "heat_capacity_weighted_anharmonic_linewidth_percent_of_frequency": 0.6, "cubic_forces_at_classical_thermal_displacements_percent_of_harmonic": 14, "four_phonon_percent_of_heat_carrying_phonons_scattering": 4, "tunnelling_percent_of_conductivity": 0}, "ground_state": {"method": "r²SCAN+rVV10", "program": "dft", "energy_above_hull_meV_per_atom": 0, "magnetic_order": "none"}, "notes_on_the_results": {"notes": ["The direction of the lowest principal value lies along the normal to b and c.", "The conductivity would be 5% higher without four-phonon scattering, and 9% lower in the relaxation-time approximation.", "Our own correction for the longest sound waves, which phono3py's mesh samples poorly, gives 7% of the conductivity.", "By the fitted force constants, the lowest optical mode at Γ is 121 cm⁻¹, moving the atoms mostly along b, with 53% of its kinetic energy on Sb, 26% on Rh and 21% on S (20% on S2); and the lowest mode of the waves that double the cell, at the zone-boundary point q = (1, 0, 0), is 28 cm⁻¹, moving the atoms mostly along b, with 36% of its kinetic energy on Sb, 35% on S (17% on S1 and 17% on S2) and 29% on Rh. Under 40 cm⁻¹ the fit can be off by tens of cm⁻¹, and can hide a weak instability. A mode can be low because its atoms are heavy, so these shares needn't show which atom is held most loosely.", "A separate calculation of its harmonic spectrum, by frozen waves, found no imaginary mode at its own wavevectors."]}, "run_times": {"this_property": ["Drawing of randomly displaced supercells: 1 s on 4 vCPUs (AMD EPYC).", "r²SCAN+rVV10 single point, 114 runs: from 8 s (18 atoms, 15 k-points) to 21 s (30 atoms, 9 k-points) on 4 vCPUs (AMD EPYC), summing to 25 min.", "r²SCAN+rVV10 single point, 134 runs: from 6 s (24 atoms, 18 k-points) to 16 s (30 atoms, 18 k-points) on 16 vCPUs (AMD EPYC), summing to 22 min.", "r²SCAN DFPT permittivity and Born charges with their ground state (6 atoms, 128 k-points, 432-point k-mesh for the density and further k-points of its own for the field's response): 26 s on 16 vCPUs (AMD EPYC).", "phono3py and FourPhonon, phonon Boltzmann transport with three-phonon scattering and randomly sampled four-phonon processes, after a fit of force constants to given forces (6 atoms, 2,090 three-phonon q-points): 4.9 min on 16 vCPUs (Intel Xeon).", "Together these used 9.0 vCPU-hours."]}}